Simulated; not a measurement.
{"formula": "Sc3Mg3In2", "space_group": "Amm2", "property": "relaxed structure and formation energy", "method": {"name": "r²SCAN", "program": "dft", "known_error": "On alloys and other crystals with few anions or none in our tests, it missed measured formation enthalpies by 0.05 eV per atom and volumes by 1.5% on average. Its competing phases and elements may have used any of our builds. Put on one zero, their energies agreed within 0.13 meV per atom in nine of ten, but about one magnetic run in fifty ended in another state."}, "notes": ["A learned potential took the relaxation's first steps, and DFT finished it. No distortion of lower symmetry was looked for, except any that an order of spins or orbitals brings, so the crystal may be unstable against one.", "The hull is built from a list of measured and predicted phases of these elements, in the same method. Most of those were relaxed by a learned potential and then loosely by DFT, which in a few left the potential's cell as it was.", "In our tests the cohesive energies of 22 transition metals missed by 0.4 eV per atom on average, and a compound carries its elements' errors in proportion.", "The states at the Fermi level are averaged over about 0.1 eV.", "A label such as Sc1 counts that element's sites, in the structure's order.", "The formation energy is relative to hcp Sc (ferromagnetic in r²SCAN, unlike the real metal; the moments lower that metal by about 40 meV per Sc atom), hcp Mg and tetragonal In."], "caution": "Some of these results are doubtful; see the notes after them.", "structure": {"cell": {"a": 5.05, "b": 6.421, "c": 11.128}, "sites": [["Sc", "2a", 0, 0, 0], ["Sc", "4e", 0.5, 0.2515, 0.4155], ["Mg", "2b", 0.5, 0, 0.6616], ["Mg", "4d", 0, 0.2461, 0.747], ["In", "2a", 0, 0, 0.4885], ["In", "2b", 0.5, 0, 0.1643]], "relaxed_in": "r²SCAN", "before_relaxation": {"source": "a calculated one from the Open Quantum Materials Database", "space_group": "Amm2", "cell": {"a": 5.067, "b": 6.457, "c": 11.012}, "sites": [["Sc", "2a", 0, 0, 0], ["Sc", "4e", 0.5, 0.2495, 0.4185], ["Mg", "2b", 0.5, 0, 0.668], ["Mg", "4d", 0, 0.2449, 0.7494], ["In", "2a", 0, 0, 0.491], ["In", "2b", 0.5, 0, 0.1664]]}}, "values": {"formation_energy_eV_per_atom": -0.25, "energy_above_hull_meV_per_atom": 84, "cohesive_energy_eV_per_atom": 3.0, "band_gap_eV": 0.0, "states_at_fermi_level_per_eV_per_atom": 0.44, "unenhanced_sommerfeld_coefficient_mJ_per_K2_per_mol_of_atoms": 1.04, "density_g_per_cm3": 4.03, "volume_Å3_per_atom": 22.55, "magnetic_order": "antiferromagnetic", "kind_of_order_is_decided_in_this_method": true, "net_moment_μB_per_formula_unit": 0.0, "dimensions_of_bonding": 3, "is_polar": true, "nearest_neighbours_Å": {"Sc–In": 3.11, "Mg–Mg": 3.13}, "neighbours": {"Sc1": "4 In (2 at 3.12 and 2 at 3.21 Å), 4 Sc at 3.13 Å and 4 Mg (2 at 3.20 and 2 at 3.23 Å) [anticuboctahedron]", "Sc2": "4 In (2 at 3.11, 1 at 3.19 and 1 at 3.23 Å), 4 Sc (2 at 3.13, 1 at 3.19 and 1 at 3.23 Å) and 4 Mg (2 at 3.15, 1 at 3.18 and 1 at 3.24 Å) [anticuboctahedron]", "Mg1": "4 Mg at 3.13 Å, 4 In (2 at 3.18 and 2 at 3.21 Å) and 4 Sc (2 at 3.18 and 2 at 3.24 Å) [anticuboctahedron]", "Mg2": "4 Mg (2 at 3.13, 1 at 3.16 and 1 at 3.26 Å), 4 In (3 at 3.14 and 1 at 3.28 Å) and 4 Sc (2 at 3.15, 1 at 3.20 and 1 at 3.23 Å) [anticuboctahedron]", "In1": "6 Sc (4 at 3.11 and 2 at 3.21 Å) and 6 Mg (2 at 3.14, 2 at 3.18 and 2 at 3.28 Å) [anticuboctahedron]", "In2": "6 Sc (2 at 3.12, 2 at 3.19 and 2 at 3.23 Å) and 6 Mg (4 at 3.14 and 2 at 3.21 Å) [anticuboctahedron]"}, "lowest_mixture_of_other_formulas": [{"formula": "Sc5MgIn3", "space_group": "P6_3/mcm", "share_of_atoms": 0.562, "formation_energy_eV_per_atom": -0.46, "structure_is_from": "OQMD"}, {"formula": "ScMg2In", "space_group": "P4/mmm", "share_of_atoms": 0.25, "formation_energy_eV_per_atom": -0.302, "structure_is_from": "Alexandria"}, {"formula": "Mg", "share_of_atoms": 0.188}], "energy_above_that_mixture_meV_per_atom": 84}, "notes_on_the_results": {"notes": ["Another structure of this formula, one from OQMD in space group Pm, lies 59 meV per atom below the crystal. That structure has a formation energy of −0.309 eV per atom and 22.2 Å³ per atom, and is listed with 8 atoms in its primitive cell. On its own mesh of k-points, that structure's gap is zero in r²SCAN.", "Only some starts reach its moments, and DFT often gives such a metal moments that the real one lacks, so this one's may not be real."]}, "run_times": {"relaxation_and_ground_state": ["The learned potential PET-MAD, first guess at the structure, which DFT may not use (8 atoms): 15 s on 4 vCPUs (Intel Xeon).", "r²SCAN single point, 11 runs (8 atoms): from 12 s (192 k-points, light settings) to 71 s (48 k-points, spin-polarised) on 4 vCPUs (Intel Xeon), summing to 6.0 min.", "r²SCAN single point, 10 runs (spin-polarised): from 11 s (16 atoms, 96 k-points, light settings) to 72 s (16 atoms, 252 k-points) on 16 vCPUs (Intel Xeon), summing to 5.3 min.", "r²SCAN relaxation, 3 runs: from 10 s (8 atoms, 252 k-points, 6 steps) to 58 s (16 atoms, 108 k-points, spin-polarised, 5 steps) on 16 vCPUs (Intel Xeon), summing to 80 s.", "r²SCAN single point with band energies (16 atoms, 252 k-points, bands at 138 k-points, spin-polarised): 65 s on 16 vCPUs (Intel Xeon).", "Together these used 2.5 vCPU-hours."]}}